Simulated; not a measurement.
{"formula": "LaTaO4", "space_group": "I4_1/a", "property": "dielectric response", "method": {"name": "r²SCAN perturbation theory, at 0 K", "program": "dft", "known_error": "In our tests against measurements, in r²SCAN, electronic permittivities under 5, in transition metals' compounds, were typically 10% off (4 crystals), and static ones under 20 were 4% off (85, mostly measured at room temperature)."}, "notes": ["The indices and the reflectance, at normal incidence, hold well below the gap and above the vibrations, and the polarisability is by Clausius and Mossotti's relation. A single permittivity is a mean over directions, and the single index and the reflectance follow from the mean electronic permittivity. The principal indices are listed lowest first, and the birefringence is their spread.", "Tensors have x along a and y in the plane of a and b, and a Born tensor is that of the atom at its site's listed position, with a row for each direction of the field.", "The listed frequencies are harmonic, at Γ and transverse, with each degenerate set given once. Stability away from Γ wasn't calculated.", "The values leave out spin–orbit coupling.", "The remaining notes are on the crystal's structure and ground state.", "In a wide-gap oxide of Ti, V, Nb, Ta, Mo or W, the gap in r²SCAN is typically 0 to 15% below the measured edge of absorption, by our tests."], "values": {"static_permittivity": 15.7, "electronic_permittivity": 4.15, "ionic_permittivity": 11.5, "refractive_index": 2.04, "principal_refractive_indices": [2.014, 2.049, 2.049], "birefringence": 0.035, "reflectance_below_the_gap": 0.117, "electronic_polarisability_Å3_per_formula_unit": 10.4, "static_permittivity_tensor": [[16.9, 0, 0], [0, 16.9, 0], [0, 0, 13.1]], "electronic_permittivity_tensor": [[4.2, 0, 0], [0, 4.2, 0], [0, 0, 4.06]], "born_charges_e": [{"site": "La", "mean": 4.51, "tensor": [[4.56, -0.19, 0], [0.19, 4.56, 0], [0, 0, 4.41]]}, {"site": "Ta", "mean": 4.96, "tensor": [[5.06, 0.2, 0], [-0.2, 5.06, 0], [0, 0, 4.75]]}, {"site": "O", "mean": -2.37, "tensor": [[-2.14, 0.85, -0.35], [0.86, -2.67, 0.85], [-0.26, 0.87, -2.29]]}], "infrared_active_frequencies_cm-1": [123, 129, 166, 200, 312, 419, 648, 654], "permittivity_that_each_adds": [3.15, 0.2, 2.86, 2.02, 1.16, 0.34, 1.31, 0.47], "other_optical_frequencies_cm-1": [66, 111, 145, 175, 220, 255, 289, 314, 326, 388, 392, 486, 670, 691, 824, 827], "highest_polar_longitudinal_frequency_cm-1": 806}, "measured": ["Measured on LaTaO4 (monoclinic P21/c): electronic permittivity 4.63 (ceramic, 300 K, infrared reflectivity fit).", "Measured on LaTaO4 (P21/c): highest zone-centre phonon 832 cm⁻¹ (polycrystal, 97.5% dense, infrared reflectivity fit).", "Measured on LaTaO4 (monoclinic P21/c): static permittivity 21.2 (ceramic, 300 K, infrared reflectivity fit)."], "structure": {"origin_choice": 2, "cell": {"a": 5.408, "c": 11.606}, "sites": [["La", "4a", 0, 0.25, 0.125], ["Ta", "4b", 0, 0.25, 0.625], ["O", "16f", 0.1621, 0.0079, 0.7116]], "relaxed_in": "r²SCAN", "starting_structure": "a calculated one from the Alexandria database"}, "ground_state": {"method": "r²SCAN", "program": "dft", "energy_above_hull_meV_per_atom": 13, "magnetic_order": "none"}, "notes_on_the_results": {"notes": ["Of the 11.5 that the ions add to the mean permittivity, 3.15 comes from the vibration at 123 cm⁻¹ (kinetic energy 89% O), 2.86 from that at 166 cm⁻¹ (60% La, 27% Ta and 13% O) and 2.02 from that at 200 cm⁻¹ (86% O and 13% La). The polar vibrations' mean frequency, weighted by what each adds and taken over inverse squares, is 171 cm⁻¹.", "The lowest optical vibration's kinetic energy is 79% Ta and 15% O, and the highest one's 100% O.", "The structure's symmetry forbids piezoelectricity.", "The remaining notes are on the crystal's structure and ground state.", "The crystal lies 13 meV per atom above another structure of this formula, a measured one (COD 1528966) in space group P2_1/c."]}, "run_times": {"this_property": ["r²SCAN DFPT Γ-point phonons, permittivity and Born charges with their ground state (12 atoms, 75 k-points, further k-points of its own for the field's response): 21 s on 16 vCPUs (Intel Xeon)."]}}